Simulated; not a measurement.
{"formula": "Ag3NbS4", "space_group": "P-43m", "property": "point defect", "of": {"defect": "interstitial Nb"}, "method": {"name": "HSE06 supercell at one k-point, with the atoms held where r²SCAN+rVV10 left them after a search in PBEsol, and corrected for its size", "program": "VASP 6.6.1, with our DFT code for the band gap and the permittivities, and pydefect 0.10.1 for the correction"}, "notes": ["Charges from +3 to −3 were calculated, in a supercell of 48 atoms whose images lie 10.4 Å apart. There, at one mean-value k-point, away from Γ, VASP relaxed 23 defect structures with PBEsol, and then, with r²SCAN+rVV10, the best at each charge that the defect held. A relaxation stops, often at its first step in the second functional, once it is predicted to gain under 4 meV more in the first or 8 meV in the second, and that gain is counted. One that runs out of steps may have up to 50 meV left. The size correction (after Kumagai and Oba) uses a static permittivity of 5.2.", "Where Nb has a partly filled d or f shell, its levels are less sure, since its structures and spins come from semilocal functionals, and a hybrid too can misplace such a shell.", "Each charge's spin was chosen at a k-point that splits degenerate levels, and in PBEsol unless another came close there, so a higher one may be the true one. Only its likeliest places were calculated, so a lower one may have been missed. Only the nearest neighbours are listed, so longer bonds may be left out.", "The remaining notes are on the crystal's structure and ground state.", "r²SCAN+rVV10 puts Cu's and Ag's filled d levels too high, so such a compound's gap is typically 0.6 to 1.1 eV too narrow, and can close."], "caution": "Some of these results are doubtful; see the notes after them.", "values": {"host_band_gap_eV": 2.56, "stable_charges": null, "transition_levels": [{"charges": "+2/+1", "above_valence_band_eV": 0.52, "below_conduction_band_eV": 2.04}, {"charges": "+1/0", "above_valence_band_eV": 1.77, "below_conduction_band_eV": 0.78}, {"charges": "0/-1", "above_valence_band_eV": null, "below_conduction_band_eV": null}]}, "structure": {"cell": {"a": 5.988}, "sites": [["Ag", "3c", 0, 0.5, 0.5], ["Nb", "1b", 0.5, 0.5, 0.5], ["S", "4e", 0.2741, 0.2741, 0.2741]], "relaxed_in": "r²SCAN+rVV10", "starting_structure": "a calculated one, made by putting other elements into a structure from the Materials Project or the Crystallography Open Database and relaxing it with the learned potential PET-OMat"}, "ground_state": {"method": "r²SCAN+rVV10", "program": "our DFT code", "energy_above_hull_meV_per_atom": 41, "magnetic_order": "none"}, "notes_on_the_results": {"notes": ["VASP then ran HSE06 on six of the defect's structures and on the perfect cell, with the atoms held. Those are the states that were stable in r²SCAN or might become so, with any other spin that lay lowest in PBEsol but that neither of the two could hold, and the hybrid hasn't tested any other charge. The valence-band top is the perfect cell's highest level, moved by r²SCAN's step from its k-point to the true top, and the gap of 2.6 eV is HSE06's by our DFT code.", "A carrier is widely spread in the hybrid. In so small a cell its exchange with itself and the size correction then make its level too deep, so that isn't settled.", "As the Fermi level rises through the gap, the defect's charge seems to go from +2 to +1, then 0, then −1. (+2/+1) lies 0.52 eV above the valence-band top and 2.04 eV below the conduction-band bottom. (+1/0) lies 1.77 eV above the valence-band top and 0.78 eV below the conduction-band bottom. (0/−1) isn't settled, and came out 2.38 eV above the valence-band top and 0.17 eV below the conduction-band bottom.", "Counting from the valence-band top, the study from r²SCAN+rVV10's energies, in the same gap, has (+2/+1) at 0.49 eV; (+1/0) at 1.68 eV; (0/−1) at 2.25 eV. Not all of that study's levels are settled.", "At a charge of +2, with one unpaired electron and 82% of the atoms' spin on one Nb, it has 5 S at 2.50 to 2.81 Å, 1 Nb at 2.74 Å and 1 Ag at 3.01 Å, and 2 Ag atoms have moved 1.0 to 1.1 Å away from it. At a charge of +1, with two unpaired electrons and 80% of the atoms' spin on one Nb, it has 6 S at 2.64 to 2.99 Å, 1 Nb at 2.72 Å and 3 Ag at 3.13 to 3.22 Å, and 2 Ag atoms have moved 0.7 to 0.9 Å away from it. At a charge of 0, with three unpaired electrons and 82% of the atoms' spin on two Nb, it has 5 S at 2.53 to 2.70 Å and 1 Nb at 2.81 Å, and 2 Ag atoms have moved 0.9 Å away from it. At a charge of −1, with two unpaired electrons and 88% of the atoms' spin on three Nb, it has 6 S at 2.63 to 2.88 Å, 1 Nb at 2.72 Å and 2 Ag at 3.13 to 3.21 Å, and 3 Ag atoms have moved 0.7 to 0.9 Å away from it.", "At a charge of −1 a carrier has a wide orbital, which in so small a cell gains up to 0.10 eV too much by exchange with itself, so it may be bound that much less.", "In r²SCAN another spin lay about as low at a charge of −1. The hybrid may not have been run with that spin, so such a charge may be more stable than it seems here.", "HSE06 often makes so wide a gap too narrow, by a few tenths of an eV or, in the widest, by over 2 eV, so levels may lie further from one edge or both than is given, and one just inside the true gap may be missed."], "on_the_method": {"known_error": "This sort of defect wasn't checked systematically, but donors' levels deeper than 0.1 eV were 0.3 eV from measured ones on average, and anion vacancies' 0.5 eV."}}, "run_times": {"this_property": ["Our DFT code, r²SCAN single point, 2 runs (8 atoms): 8 s (54 k-points) and 12 s (256 k-points) on 4 vCPUs (AMD EPYC).", "Our DFT code, r²SCAN single point with band energies, 2 runs (8 atoms, 54 k-points): 11 s (bands at 19 k-points) and 13 s (bands at 13 k-points) on 4 vCPUs (AMD EPYC).", "Our DFT code, HSE06 single point with band energies (8 atoms, 54 k-points, bands at 2 k-points): 43 s on 16 vCPUs (AMD EPYC).", "Our DFT code, r²SCAN single point with band energies (8 atoms, 5×5×5 k-mesh, bands at 4 k-points): 6 s on 4 vCPUs (Intel Xeon).", "Our DFT code, r²SCAN DFPT Γ-point phonons, permittivity and Born charges with their ground state (8 atoms, 5×5×5 k-mesh, further k-points of its own for the field's response): 26 s on 16 vCPUs (AMD EPYC).", "pydefect, finite-size charge corrections, 34 runs: 2 to 4 s each on 4 vCPUs (AMD EPYC), summing to 90 s.", "Its runs, timed or not, include those on the perfect crystal, and the semilocal search for the defect's structures."]}}